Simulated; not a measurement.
{"formula": "Fe4CoPt3", "space_group": "I4/mmm", "property": "magnetocrystalline anisotropy and orbital moments", "method": {"name": "r²SCAN with spin–orbit coupling, in the projected form, by second variation, summed by tetrahedra, without the spins' canting", "program": "dft", "known_error": "On 20 ferromagnetic metals in our tests, given their measured structures and orders, it had the measured easy direction for 16 and the anisotropy constant within a factor of two for 10, but another order can reverse its sign. r²SCAN has no unique form for spins that can tilt. On 60 random magnets with small cells, in the DFT code but with smearing, older PAW data and coarser k-meshes, the spin–orbit part in its multicollinear form, which we trust less, differed from the projected form's by a median of 21%, and had the other sign for 6."}, "notes": ["The anisotropy field is 2K/M, the magnetic hardness is √(K/μ₀M²), and the bound on the energy product is for a coercivity as large as that field.", "With so heavy an element, second variation can be a third off a self-consistent result.", "The anisotropy is for 0 K, and includes the dipolar energy. We haven't tested the orbital moments against measurements.", "An element's sites are numbered as they come in the structure.", "The remaining notes are on the crystal's structure and ground state.", "r²SCAN puts the magnetic metals Cr, Fe and Co too low in energy beside many of their compounds, so one that has been made can seem unstable, most of all where that element is among its competing phases.", "r²SCAN can give a metal moments that are too large, or that the real one lacks, and can choose the wrong order."], "structure": {"cell": {"a": 3.876, "c": 14.251}, "sites": [["Fe", "8g", 0, 0.5, 0.1202], ["Co", "2a", 0, 0, 0], ["Pt", "2b", 0, 0, 0.5], ["Pt", "4e", 0, 0, 0.2497]], "relaxed_in": "r²SCAN", "starting_structure": "a calculated one from the Alexandria database"}, "values": {"anisotropy_constant_MJ_per_m3": 7.25, "anisotropy_energy_meV_per_magnetic_atom": 0.97, "easy_axis": "c", "direction_is_clear_of_the_k_point_error": true, "anisotropy_field_T": 11, "magnetic_hardness_parameter": 1.79, "bound_on_the_energy_product_kJ_per_m3": 568, "spin_magnetisation_T": 1.69, "orbital_moments_μB": {"spins along c": {"Fe": 0.07, "Co": 0.071, "Pt1": 0.098, "Pt2": 0.083}, "spins along a": {"Fe": 0.072, "Co": 0.061, "Pt1": 0.094, "Pt2": 0.083}}}, "ground_state": {"method": "r²SCAN", "program": "dft", "energy_above_hull_meV_per_atom": 56, "magnetic_order": "ferromagnetic"}, "notes_on_the_results": {"notes": ["Spin–orbit coupling is added to the collinear state by second variation. In r²SCAN the spin moments within atomic spheres are Fe 3.25, Co 1.93, Pt1 0.40, Pt2 0.41 μB. The magnetic atoms are taken to be those of Fe and Co.", "The easy axis is c. Spins at right angles to it, along a, cost 0.97 meV per magnetic atom more, so K = 7.25 MJ/m³, to within about 0.16 from the k-points and how they are summed.", "In meV per magnetic atom, the energy along a less that along c is made of +0.98 from spin–orbit coupling in second variation with smearing, +0.01 from removing the smearing and −0.02 from the dipolar fields between the atoms (without a sample's shape). Half the change in each element's spin–orbit energy is Fe −0.23, Co +0.08, Pt +1.08. That splits what two elements cause together equally between them, and would add up to the first part if second order were exact.", "Orbital moments are means over a site's atoms, projected on orthogonalised (Löwdin) atomic orbitals, in second variation, and positive where parallel to the atom's spin.", "The dipolar part is summed over the spin density of the run without spin–orbit coupling. It leaves out each atom's field on itself, taking an atom to be all the points that lie nearest to it.", "In its projected form, r²SCAN sees the spin density only along the direction that is being tested, so a tilt of the spins away from that direction has no exchange field. Symmetry lets the spins cant when they lie along some of these directions. The projected form leaves out the energy of that canting, which can exceed the whole anisotropy, and reverse its sign.", "The finest k-mesh has 13,824 points. The directions' energies are summed on it by tetrahedra, which have no smearing but converge more slowly with the k-mesh. The density, the spin and orbital moments and the elements' shares have a Gaussian smearing of 0.1 eV. The PAW data and the cutoff, of 627 eV, are the defaults of the DFT code."]}, "run_times": {"this_property": ["r²SCAN single point (8 atoms, 512 k-points, spin-polarised): 30 s on 4 vCPUs (Intel Xeon).", "NumPy and SciPy, dipolar sum over the spin density: 4 s on 4 vCPUs (Intel Xeon).", "r²SCAN single point with force-theorem magnetic anisotropy, continued from the converged state, 3 runs (8 atoms, 512 k-points, spin-polarised): from 63 s to 7.7 min (13,824-point k-mesh for the non-self-consistent bands) on 4 vCPUs (Intel Xeon), summing to 12 min.", "Together these used 51 vCPU-minutes."]}}